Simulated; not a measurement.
{"formula": "In2MoO6", "space_group": "P4_2/mnm", "property": "Seebeck coefficient against doping and temperature", "of": {"carriers": "holes"}, "method": {"name": "Boltzmann equation at a constant relaxation time, on r²SCAN's bands with spin–orbit coupling", "program": "The DFT code and BoltzTraP2 26.3.1", "known_error": "In our only tests with gaps over 1 eV in r²SCAN, on three oxides and TiCoSb, whose gaps reach 2.2 eV, it fell short of all 14 measured coefficients, typically by a third. Our checks add no k-points between the lines that a note describes, so a value can occasionally be off by several times what they show, above all where many bands cross near an edge, as in a supercell."}, "notes": ["Each mass is that of one parabolic band with as many holes and the same conductivity or Seebeck coefficient.", "The values without an axis are for grains of all orientations side by side.", "While one sign of carrier conducts, the coefficient depends on how the relaxation time changes with energy, and not on its length. The second set of values has scattering in proportion to the density of states, which in doped crystals missed measurements by more, nearly always falling short, and sometimes had the wrong sign.", "Doping only moves the Fermi level in the static crystal's bands, which is crude at 10²¹ per cm³. Phonon drag and polarons are left out, and whether the crystal can be so doped or so heated isn't calculated.", "The remaining notes are on the crystal's structure and ground state.", "The gap in r²SCAN is typically 20 to 30% too narrow, by our tests."], "caution": "Some of these results are doubtful; see the notes after them.", "values": {"net_doping_per_cm3": [1e+18, 1e+19, 1e+20, 1e+21], "seebeck_coefficient_microvolt_per_K": {"300 K": [584, 386, 197, 61], "600 K": [683, 485, 291, 129], "900 K": [737, 551, 356, 178]}, "seebeck_coefficient_with_scattering_by_density_of_states_microvolt_per_K": {"300 K": [530, 333, 147, 10], "600 K": [616, 418, 223, 56], "900 K": [618, 474, 278, 99]}, "seebeck_coefficient_by_axis_microvolt_per_K": {"a": {"300 K": [584, 387, 199, 69], "600 K": [688, 490, 296, 134], "900 K": [747, 556, 360, 181]}, "c": {"300 K": [581, 384, 194, 38], "600 K": [669, 471, 276, 112], "900 K": [708, 538, 343, 169]}}, "conductivity_over_relaxation_time_1e18_per_ohm_m_s": {"300 K": [0.013, 0.13, 1.2, 9.4], "600 K": [0.011, 0.11, 1.0, 8.4], "900 K": [0.0085, 0.084, 0.83, 7.2]}, "conductivity_over_relaxation_time_by_axis_1e18_per_ohm_m_s": {"a": {"300 K": [0.014, 0.14, 1.3, 10], "600 K": [0.011, 0.11, 1.1, 9.5], "900 K": [0.0094, 0.094, 0.92, 8.1]}, "c": {"300 K": [0.011, 0.11, 1.1, 7.3], "600 K": [0.0088, 0.088, 0.85, 6.2], "900 K": [0.0067, 0.066, 0.64, 5.3]}}, "undoped_seebeck_coefficient_microvolt_per_K": {"600 K": -651, "900 K": -477}, "undoped_seebeck_coefficient_with_scattering_by_density_of_states_microvolt_per_K": {"600 K": -1046, "900 K": -721}, "undoped_seebeck_coefficient_by_axis_microvolt_per_K": {"a": {"600 K": -350, "900 K": -240}, "c": {"600 K": -936, "900 K": -690}}, "undoped_conductivity_over_relaxation_time_1e18_per_ohm_m_s": {"600 K": 1.2e-05, "900 K": 0.0017}, "undoped_conductivity_over_relaxation_time_by_axis_1e18_per_ohm_m_s": {"a": {"600 K": 9e-06, "900 K": 0.0012}, "c": {"600 K": 1.9e-05, "900 K": 0.0027}}, "undoped_carriers_of_each_sign_per_cm3": {"600 K": 270000000000000.0, "900 K": 4.3e+16}, "fermi_level_below_the_valence_band_top_eV": {"300 K": [-0.11, -0.05, 0.02, 0.15], "600 K": [-0.28, -0.16, -0.04, 0.12], "900 K": [-0.49, -0.31, -0.13, 0.08]}, "conductivity_mass_in_electron_masses": {"300 K": [2.2, 2.2, 2.3, 3.0], "600 K": [2.7, 2.7, 2.7, 3.4], "900 K": [3.3, 3.3, 3.4, 3.9]}, "seebeck_mass_in_electron_masses": {"300 K": [2.0, 2.0, 2.0, 2.1], "600 K": [2.2, 2.2, 2.2, 2.5], "900 K": [2.4, 2.4, 2.4, 2.6]}, "highest_power_factor_over_relaxation_time_1e10_W_per_m_K2_s": {"300 K": 5.2, "600 K": 14, "900 K": 23}, "doping_at_that_power_factor_per_cm3": {"300 K": 2e+20, "600 K": 1e+21, "900 K": 1e+21}, "seebeck_coefficient_at_that_power_factor_microvolt_per_K": {"300 K": 145, "600 K": 129, "900 K": 178}, "gap_of_these_bands_eV": 1.34}, "structure": {"cell": {"a": 4.815, "c": 9.549}, "sites": [["In", "4e", 0, 0, 0.3354], ["Mo", "2a", 0, 0, 0], ["O", "4f", 0.2827, 0.2827, 0], ["O", "8j", 0.3118, 0.3118, 0.3505]], "relaxed_in": "r²SCAN", "starting_structure": "a calculated one from the Alexandria database"}, "ground_state": {"method": "r²SCAN", "program": "dft", "energy_above_hull_meV_per_atom": 79, "magnetic_order": "none"}, "notes_on_the_results": {"notes": ["The undoped crystal's own electrons and holes change the coefficient by 10 μV/K or more up to 10¹⁸ per cm³ at 900 K, and the second set's often at heavier doping and lower temperature too. Those values hang on the gap, and on giving electrons and holes the same relaxation time. r²SCAN usually makes a gap too narrow. HSE06 gives these bands a gap of 2.32 eV.", "The bands have a gap of 1.34 eV, against a gap of 1.34 eV without spin–orbit coupling.", "Within 0.3 eV of their top, the valence bands have maxima at Γ (one valley).", "The sums count the calculated bands' states within 1.2 eV of the band edges, with BoltzTraP2's limit on the Fermi function's argument (fd._FD_XMAX) set to 60. For the second set, our script finds the mean squared velocity at each energy in bins of 0.005 meV, on up to eight randomly shifted k-meshes.", "BoltzTraP2 interpolated the bands from 239 k-points that symmetry leaves distinct, and misses further points near the edges by about 1 meV. The crystal's lattice planes lie up to 9.5 Å apart, so each k-point near a band edge was put on a line of 12 across the zone, at right angles to those planes. As a check, the sums were repeated with lines of half as many, and with a Fourier series that is smoother from one line to the next, each time with other random shifts. That changes the given tables of Seebeck coefficients and conductivities by 5% or less, with a coefficient's size taken as at least 86 μV/K and at most 500.", "The undoped values hang on the gap, and the coefficient above all on the assumption that electrons and holes have the same relaxation time. At 600 and 900 K they hold only for a perfect crystal, since a real one's defects can outnumber so few carriers. At 300 K so few carriers cross the gap that they aren't given.", "The highest power factor is sought among the dopings of 10¹⁷ to 10²¹ per cm³ that give the coefficient the carriers' own sign, and leave the Fermi level within 0.5 eV of the gap. At 600 and 900 K it is still rising at one of those limits."]}, "run_times": {"this_property": ["r²SCAN+SOC single point with band energies, 3 runs (18 atoms, 75 k-points): from 13 s (bands at 20 k-points) to 20 s (bands at 49 k-points) on 16 vCPUs (AMD EPYC), summing to 49 s.", "r²SCAN+SOC single point with band energies (18 atoms, 75 k-points, bands at 170 k-points): 1.8 min on 16 vCPUs (Intel Xeon).", "BoltzTraP2, band interpolation and Boltzmann transport, 3 runs (18 atoms, 14 bands): from 22 s to 25 s (both of those: 239 irreducible k-points) on 4 vCPUs (AMD EPYC), summing to 71 s.", "BoltzTraP2, band interpolation and search for valleys (18 atoms, 14 bands, 75 irreducible k-points): 3 s on 4 vCPUs (Intel Xeon).", "Together these used 47 vCPU-minutes."]}}